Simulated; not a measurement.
{"formula": "Nb2VW", "space_group": "P4/mmm", "property": "relaxed structure and formation energy", "method": {"name": "r²SCAN", "program": "dft", "known_error": "On magnetic metals in our tests, it missed measured formation enthalpies by 0.08 eV per atom and volumes by 2% on average. Its competing phases and elements may have used any of our builds. Put on one zero, their energies agreed within 0.13 meV per atom in nine of ten, but about one magnetic run in fifty ended in another state."}, "notes": ["A learned potential took the relaxation's first steps, and DFT finished it. No distortion of lower symmetry was looked for, except any that an order of spins or orbitals brings, so the crystal may be unstable against one.", "The values with spin–orbit coupling rest on a further run, with no atom moved and the spins started along c. All the others leave it out.", "The hull is built from a list of measured and predicted phases of these elements, in the same method. Most of those were relaxed by a learned potential and then loosely by DFT, which in a few left the potential's cell as it was.", "In our tests the cohesive energies of 22 transition metals missed by 0.4 eV per atom on average, and a compound carries its elements' errors in proportion.", "The states at the Fermi level are averaged over about 0.1 eV.", "The formation energy is relative to bcc Nb, bcc V and bcc W.", "Our list of phases has no other structure of this formula, so none was compared.", "r²SCAN can give a metal moments that are too large, or that the real one lacks, and can choose the wrong order."], "structure": {"cell": {"a": 4.542, "c": 3.21}, "sites": [["Nb", "2e", 0, 0.5, 0.5], ["V", "1a", 0, 0, 0], ["W", "1c", 0.5, 0.5, 0]], "relaxed_in": "r²SCAN", "before_relaxation": {"source": "a calculated one from the Alexandria database", "space_group": "P4/mmm", "cell": {"a": 4.537, "c": 3.223}, "sites": [["Nb", "2e", 0, 0.5, 0.5], ["V", "1a", 0, 0, 0], ["W", "1c", 0.5, 0.5, 0]]}}, "values": {"formation_energy_eV_per_atom": -0.006, "energy_above_hull_meV_per_atom": 58, "cohesive_energy_eV_per_atom": 6.38, "band_gap_eV": 0.0, "states_at_fermi_level_per_eV_per_atom": 0.82, "unenhanced_sommerfeld_coefficient_mJ_per_K2_per_mol_of_atoms": 1.94, "density_g_per_cm3": 10.55, "volume_Å3_per_atom": 16.56, "magnetic_order": "antiferromagnetic", "kind_of_order_is_decided_in_this_method": true, "net_moment_μB_per_formula_unit": 0.0, "formation_energy_with_spin_orbit_eV_per_atom": 0.001, "band_gap_with_spin_orbit_eV": 0.0, "states_at_fermi_level_with_spin_orbit_per_eV_per_atom": 0.83, "dimensions_of_bonding": 3, "is_polar": false, "nearest_neighbours_Å": {"Nb–V": 2.78, "Nb–W": 2.78}, "neighbours": {"Nb": "4 V at 2.78 Å, 4 W at 2.78 Å and 6 Nb at 3.21 Å", "V": "8 Nb at 2.78 Å, 2 V at 3.21 Å and 4 W at 3.21 Å", "W": "8 Nb at 2.78 Å, 2 W at 3.21 Å and 4 V at 3.21 Å"}, "lowest_mixture_of_other_formulas": [{"formula": "Nb2V3W", "space_group": "R-3m", "share_of_atoms": 0.5, "formation_energy_eV_per_atom": -0.089, "structure_is_from": "Alexandria"}, {"formula": "NbW", "space_group": "Fd-3m", "share_of_atoms": 0.333, "formation_energy_eV_per_atom": -0.058, "structure_is_from": "OQMD"}, {"formula": "Nb", "share_of_atoms": 0.167}], "energy_above_that_mixture_meV_per_atom": 58}, "run_times": {"relaxation_and_ground_state": ["The learned potential PET-OMat, first guess at the structure, which DFT may not use (4 atoms): 10 s on 4 vCPUs (AMD EPYC).", "r²SCAN single point, 11 runs: from 7 s (4 atoms, 175 k-points, spin-polarised) to 82 s (16 atoms, 128 k-points, spin-polarised, light settings) on 4 vCPUs (Intel Xeon), summing to 4.6 min.", "r²SCAN single point, 4 runs (spin-polarised): from 12 s (16 atoms, 128 k-points, light settings) to 86 s (16 atoms, 864 k-points) on 16 vCPUs (Intel Xeon), summing to 2.5 min.", "r²SCAN relaxation (4 atoms, 512 k-points, spin-polarised, 5 steps): 18 s on 4 vCPUs (Intel Xeon).", "r²SCAN relaxation, 4 runs (spin-polarised): from 14 s (8 atoms, 256 k-points, 5 steps) to 96 s (16 atoms, 864 k-points, 4 steps) on 16 vCPUs (Intel Xeon), summing to 2.6 min.", "r²SCAN single point with band energies (16 atoms, 864 k-points, bands at 156 k-points, spin-polarised): 2.4 min on 16 vCPUs (Intel Xeon).", "r²SCAN single point with density of states (16 atoms, 105 k-points, 840-point k-mesh for the density of states, spin-polarised): 50 s on 16 vCPUs (Intel Xeon).", "r²SCAN+SOC single point with density of states (16 atoms, 105 k-points, 840-point k-mesh for the density of states): 1.7 min on 16 vCPUs (Intel Xeon).", "Together these used 3.0 vCPU-hours."]}}